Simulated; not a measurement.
{"formula": "Cs2KGaP2", "space_group": "Ibam", "property": "orbital make-up of the electronic states", "method": {"name": "r²SCAN+rVV10, with Löwdin's projections of the states", "program": "our DFT code", "known_error": "In our tests on 61 crystals, our DFT code and VASP agreed within 0.05 eV on a centre and 1 point on a share nine times in ten, but another choice of orbitals often changes a share by 10 to 60% of itself, and typically moves a centre by 0.1 eV, or by 0.3 for an early metal's d and 0.7 for a metal's p."}, "notes": ["Our DFT code projects the states on free atoms' orbitals, made orthogonal by Löwdin's method, and our own script averages over energy, so counts and shares are approximate.", "A shell's centre is the mean energy of the middle 80% of its filled states, over all its element's atoms, and its marks are the means around their 10% and 90% points. Its count includes its share of the bonds, so a formally empty shell has one too.", "Energies are from the valence-band top, and states are counted down to −17 eV. A shell may have gaps between its marks, so its centre is a mean and needn't be a level. Weight in a distant band can pull a mark far out, and the centre too.", "The shares of the highest filled and the lowest empty state are means over any states that are degenerate with them. Those within 0.3 eV can differ, since a flatter band nearby can outweigh that state.", "The empty d shell of Cs isn't projected on, so the other atoms' shares take in part of that weight.", "These states are calculated without spin–orbit coupling, which would split Cs 5p.", "The remaining notes are on the crystal's structure and ground state.", "The gap in r²SCAN+rVV10 is typically 20 to 30% too narrow, by our tests."], "caution": "Some of these results are doubtful; see the notes after them.", "structure": {"cell": {"a": 7.425, "b": 15.434, "c": 6.613}, "sites": [["Cs", "8j", 0.2425, 0.3249, 0], ["K", "4a", 0, 0, 0.25], ["Ga", "4b", 0.5, 0, 0.25], ["P", "8j", 0.1762, 0.5824, 0]], "relaxed_in": "r²SCAN+rVV10", "starting_structure": "a calculated one from the Alexandria database"}, "values": {"filled_shells": {"Cs 5p": {"electrons_per_atom": 5.9, "centre_eV": -9.66, "lower_mark_eV": -10.2, "upper_mark_eV": -8.9}, "K 3p": {"electrons_per_atom": 6.0, "centre_eV": -14.69, "lower_mark_eV": -15.0, "upper_mark_eV": -14.4}, "Ga 4s": {"electrons_per_atom": 1.1, "centre_eV": -6.3, "lower_mark_eV": -10.9, "upper_mark_eV": -4.1}, "Ga 4p": {"electrons_per_atom": 2.0, "centre_eV": null, "lower_mark_eV": null, "upper_mark_eV": -1.1}, "P 3p": {"electrons_per_atom": 4.3, "centre_eV": -1.29, "lower_mark_eV": -4.1, "upper_mark_eV": -0.2}}, "shares_within_0.3_eV_of_the_valence_band_top_percent": {"P 3p": 90, "the rest": 10}, "shares_within_0.3_eV_of_the_conduction_band_bottom_percent": {"P 3p": 5, "Ga 4s": 2, "the rest": 93}, "shares_of_the_highest_filled_state_percent": {"P 3p": 94, "the rest": 6}, "shares_of_the_lowest_empty_state_percent": {"Ga 4s": 1, "P 3p": 1, "the rest": 98}}, "ground_state": {"method": "r²SCAN+rVV10", "program": "our DFT code", "energy_above_hull_meV_per_atom": 5, "magnetic_order": "none"}, "notes_on_the_results": {"notes": ["Part of Ga 4p lies far down, among the s bands, which pull its lower mark down to −10.1 eV, and can pull its centre too, which comes out at −4.40 eV, so neither is given as a value.", "The highest energy at which Cs 5p holds most of the states is −8.91 eV, with no empty range between that and the next filled states. The highest energy at which K 3p holds most of the states is −14.31 eV, and the next band begins 3.10 eV above that.", "The rest of the states lies in shells that aren't named, such as most elements' outer s, or in no orbital, as between the atoms. At the conduction-band bottom it is so large that the named shells are a poor description. Most metals' empty p shells aren't projected on, so their neighbours' counts and shares take in part of that weight."]}, "run_times": {"this_property": ["Our DFT code, r²SCAN+rVV10 single point with density of states (12 atoms, 4×4×4 k-mesh, 9×9×9 k-mesh for the density of states): 18 s on 16 vCPUs (AMD EPYC)."]}}